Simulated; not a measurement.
{"formula": "Ba2CaPt4Sn3", "space_group": "P-4m2", "property": "electric field gradients and quadrupole couplings", "method": {"name": "r²SCAN", "program": "dft", "known_error": "These runs use's own PAW data, which differ from the ground state's."}, "notes": ["The gradients are for atoms at rest. Vzz is the tensor's principal value of largest size. A coupling is the size of eQVzz/h, for the isotope's tabulated quadrupole moment Q (Stone, IAEA, INDC(NDS)-0833, 2021). A site's number counts its element's sites in the structure's order.", "Spin–orbit coupling is left out, which can move the gradients at and beside Pt and Sn. In our tests it moved some heavy elements' by next to nothing, and Bi's in Bi₂Se₃ by over half."], "caution": "Some of these results are doubtful; see the notes after them.", "values": {"sites": {"Ba": {"Vzz_1e21_V_per_m2": -5.21, "asymmetry": 0.38, "isotope": "137Ba", "quadrupole_coupling_size_MHz": 29.8, "highest_NQR_line_MHz": 15.2}, "Ca": {"Vzz_1e21_V_per_m2": 3.37, "asymmetry": 0.0, "isotope": "43Ca", "quadrupole_coupling_size_MHz": 3.32, "highest_NQR_line_MHz": 0.712}, "Pt1": {"Vzz_1e21_V_per_m2": 11.8, "asymmetry": 0.0, "Vzz_axis": "along c"}, "Pt2": {"Vzz_1e21_V_per_m2": 4.49, "asymmetry": 0.0, "Vzz_axis": "along c"}, "Pt3": {"Vzz_1e21_V_per_m2": 40.8, "asymmetry": 0.18, "Vzz_axis": "at right angles to c"}, "Sn1": {"Vzz_1e21_V_per_m2": 1.91, "asymmetry": 0.0}, "Sn2": {"Vzz_1e21_V_per_m2": -2.85, "asymmetry": 0.1}}}, "structure": {"cell": {"a": 4.745, "c": 11.086}, "sites": [["Ba", "2g", 0, 0.5, 0.2633], ["Ca", "1a", 0, 0, 0], ["Pt", "1c", 0.5, 0.5, 0.5], ["Pt", "1d", 0, 0, 0.5], ["Pt", "2g", 0, 0.5, 0.8595], ["Sn", "1b", 0.5, 0.5, 0], ["Sn", "2g", 0, 0.5, 0.6162]], "relaxed_in": "r²SCAN", "starting_structure": "a calculated one from the Alexandria database"}, "ground_state": {"method": "r²SCAN", "program": "dft", "energy_above_hull_meV_per_atom": 69, "magnetic_order": "none"}, "notes_on_the_results": {"notes": ["By Löwdin's projections in the DFT code, Pt1's d orbitals hold 9.13 electrons, and dxy + dx²−y² − (dxz + dyz)/2 − dz² is −0.05, with z along the axis of Vzz; Pt2's d orbitals hold 9.13 electrons, and dxy + dx²−y² − (dxz + dyz)/2 − dz² is −0.01, with z along the axis of Vzz; Pt3's d orbitals hold 9.16 electrons, and dxy + dx²−y² − (dxz + dyz)/2 − dz² is −0.07, with z along the axis of Vzz. These counts move charge from anions to cations, so they compare only between sites with like neighbours, and to about 0.03 electron. A positive imbalance makes Vzz more positive, but uneven p orbitals, which aren't counted, often outweigh it.", "The gradient at Pt1, Pt2 and Pt3 is what is left of large parts that cancel.", "At Ba, Ca, Sn1 and Sn2, a coarser mesh of k-points may change the gradient by up to a quarter, or by 0.04 × 10²¹ V/m² where it is small.", "We haven't compared a gradient at Pt1, Pt2 and Pt3 with measurement, so the known error doesn't cover it."]}, "run_times": {"this_property": ["r²SCAN single point with electric field gradients (10 atoms, 1,620 k-points): 1.8 min on 4 vCPUs (Intel Xeon).", "r²SCAN single point with electric field gradients on a coarser k-mesh as a check (10 atoms, 768 k-points): 1.8 min on 4 vCPUs (Intel Xeon).", "r²SCAN single point (10 atoms, 384 k-points): 43 s on 4 vCPUs (AMD EPYC).", "Together these used 17 vCPU-minutes."]}}